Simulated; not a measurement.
{"formula": "KMnTiSe3", "space_group": "P-1", "property": "magnetic ground state among collinear orders", "method": {"name": "r²SCAN", "program": "dft", "known_error": "On insulators without a U in our tests, it told rightly whether a magnet has a net moment or is an antiferromagnet in 124 of 135, missed measured ordered moments by 0.4 μB on average, and gave an order to 9 of 22 that really have none. Its competing phases and elements may have used any of our builds. Put on one zero, their energies agreed within 0.13 meV per atom in nine of ten, but about one magnetic run in fifty ended in another state."}, "notes": ["The moments are spins alone, and a site's is that within a sphere whose radius is about 0.4 of its atom's shortest bond.", "A label such as Mn1 counts that element's sites, in the structure's order."], "caution": "Some of these results are doubtful; see the notes after them.", "values": {"magnetic_order": "ferrimagnetic", "kind_of_order_is_decided_in_this_method": true, "net_moment_μB_per_formula_unit": 0.0, "site_moments_μB": {"Mn1": 3.93, "Mn2": -3.92, "Ti2": 0.78, "Ti1": 0.76, "Ti3": -0.78, "Se5": 0.03}, "list_of_orders": [{"order": "the ground state's order (spins opposed in all of the Mn–Mn pairs at 3.88 Å, half at 5.21 Å and half at 7.67 Å)", "energy_meV_per_magnetic_atom": -9.6}, {"order": "spins opposed in none of the Mn–Mn pairs at 3.88 Å, none at 5.21 Å and all at 7.67 Å", "energy_meV_per_magnetic_atom": -0.4}, {"order": "parallel spins on Mn with Ti opposed", "energy_meV_per_magnetic_atom": 0}, {"order": "spins opposed in none of the Mn–Mn pairs at 3.88 Å, half at 5.21 Å and all at 7.67 Å", "energy_meV_per_magnetic_atom": 6.5}]}, "structure": {"cell": {"a": 7.673, "b": 7.751, "c": 10.958, "alpha": 69.47, "beta": 84.55, "gamma": 75.04}, "sites": [["K", "2i", 0.4957, 0.0029, 0.2527], ["K", "2i", 0.4969, 0.4994, 0.2488], ["Mn", "2i", 0.064, 0.355, 0.7439], ["Mn", "2i", 0.0697, 0.8533, 0.7613], ["Ti", "1a", 0, 0, 0], ["Ti", "1c", 0, 0.5, 0], ["Ti", "2i", 0.0031, 0.2452, 0.5101], ["Se", "2i", 0.1322, 0.3423, 0.2501], ["Se", "2i", 0.1411, 0.8436, 0.2487], ["Se", "2i", 0.234, 0.2147, 0.9495], ["Se", "2i", 0.2342, 0.921, 0.5513], ["Se", "2i", 0.2398, 0.4236, 0.543], ["Se", "2i", 0.2455, 0.7085, 0.9591]], "relaxed_in": "r²SCAN", "starting_structure": "a calculated one from the Alexandria database"}, "ground_state": {"method": "r²SCAN", "program": "dft", "energy_above_hull_meV_per_atom": 40}, "notes_on_the_results": {"notes": ["By their coarse meshes of k-points, the list's energies can be several meV off.", "The crystal's relaxation began in space group Cmcm with 12 atoms in the primitive cell, and didn't keep that symmetry.", "Its opposed Mn and Ti moments are equal, as in an antiferromagnet, and it counts as ferrimagnetic only because no symmetry relates their sites. Spins are opposed in all of the Mn1–Ti3 pairs at 3.08 Å and in all of the Mn2–Ti1 pairs at 3.15 Å.", "This is the lowest state found from ten collinear starts. The list's distances and energies, per Mn or Ti atom, are from rougher runs with fewer k-points, on the structure relaxed from parallel spins. With the two compared states relaxed and with the full k-points, this state lies 30 meV per Mn or Ti atom below the state whose large Mn spins are parallel. The list leaves out further states, from +6.5 up. In the list, the states at −0.4, 0 and +6.5 are metals.", "This order ends lower than in the list, after a relaxation that shifts atoms by up to 0.12 Å.", "Without a U, the gap in r²SCAN of a compound with moments on an open d shell can be several times too narrow."]}}